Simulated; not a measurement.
{"formula": "LiSrAl3N4", "space_group": "P-1", "property": "refractive index and optical absorption", "method": {"name": "r²SCAN by independent particles, moved to HSE06's gap, without excitons, local fields, phonons or spin–orbit coupling", "program": "dft", "known_error": "In our tests on 54 crystals with direct gaps over 1.2 eV, it missed the refractive index measured below the gap by 3% on average, while Abbe numbers were about a quarter too high, and absorption near the edge was often only half the measured."}, "notes": ["Coordinates of k are in the reciprocal axes of the conventional cell.", "The remaining notes are on the crystal's structure and ground state.", "The gap in r²SCAN is typically 20 to 30% too narrow, by our tests."], "structure": {"cell": {"a": 5.838, "b": 7.473, "c": 9.917, "alpha": 83.63, "beta": 76.83, "gamma": 79.59}, "sites": [["Li", "2i", 0.0313, 0.1738, 0.3881], ["Li", "2i", 0.2897, 0.3203, 0.8552], ["Sr", "2i", 0.4762, 0.1159, 0.1283], ["Sr", "2i", 0.4957, 0.366, 0.3727], ["Al", "2i", 0.031, 0.939, 0.1244], ["Al", "2i", 0.0524, 0.4543, 0.6232], ["Al", "2i", 0.0635, 0.7035, 0.8669], ["Al", "2i", 0.3216, 0.057, 0.6003], ["Al", "2i", 0.325, 0.5597, 0.1019], ["Al", "2i", 0.3318, 0.7915, 0.3525], ["N", "2i", 0.1144, 0.4171, 0.2202], ["N", "2i", 0.1263, 0.145, 0.9957], ["N", "2i", 0.1507, 0.6324, 0.4716], ["N", "2i", 0.1589, 0.9093, 0.7387], ["N", "2i", 0.3018, 0.7908, 0.1674], ["N", "2i", 0.331, 0.2952, 0.6438], ["N", "2i", 0.3373, 0.0228, 0.4117], ["N", "2i", 0.3488, 0.5686, 0.9075]], "relaxed_in": "r²SCAN", "starting_structure": "a calculated one from the Materials Project"}, "values": {"refractive_index_at_long_wavelengths": 2.08, "electronic_permittivity": 4.33, "refractive_index_at_589_nm": 2.13, "refractive_index_at_589_nm_by_polarisation": {"at 37° from c": 2.1, "nearly perpendicular to the bc plane": 2.15, "at 44° from b": 2.15}, "birefringence_at_long_wavelengths": 0.049, "birefringence_at_589_nm": 0.059, "abbe_number": 30, "onset_of_direct_absorption_at_1_per_μm_eV": 4.72, "onset_above_band_gap_eV": 0.63, "onset_of_direct_absorption_at_10_per_μm_eV": 5.15, "direct_absorption_at_589_nm_per_μm": 0, "efficiency_of_an_ideal_solar_cell_0.5_μm_thick_by_direct_absorption_percent": 0.0}, "ground_state": {"method": "r²SCAN", "program": "dft", "energy_above_hull_meV_per_atom": 0, "magnetic_order": "none"}, "notes_on_the_results": {"notes": ["Every transition is moved up by 0.74 eV, which makes the least direct gap 4.39 eV, as in HSE06. The band gap in HSE06 is 4.09 eV, and without phonons nothing is absorbed between the two.", "The transition across r²SCAN's least direct gap, at a point near k = (0.22, 0.39, 0.54), is weak: its Kane energy 2|p|²/m is 0.02 eV, as a mean over polarisations. The first transition at that point whose mean Kane energy is 1 eV or more lies 1.54 eV higher.", "Direct absorption that is under 1 per μm, but can still matter in a thick piece, begins at the least direct gap of 4.39 eV.", "Some polarisation reaches 1 per μm at 4.65 eV, and at 4.92 eV all of them do, a spread of 0.27 eV. The first polarisation lies at 48° from c and the last at 36° from c, 84° apart.", "Up to 11 eV, the mean ε₂, smoothed, has a peak of 5.7 at 8.4 eV.", "The onsets share the error of HSE06's gap. In our tests on crystals other than halides to which it gave 4 to 6 eV, HSE06 missed 14 measured band gaps by 0.4 eV on average, nearly always too narrow, and 28 edges of absorption by as much, either way."]}, "run_times": {"this_property": ["HSE06 single point with band energies (36 atoms, 18 k-points, bands at 8 k-points): 43 s on 16 vCPUs (Intel Xeon).", "r²SCAN single point with independent-particle optics, 2 runs (36 atoms, 40 k-points): 15 s (1 k-point for the optics, 78 empty bands) and 4.2 min (115 empty bands) on 16 vCPUs (AMD EPYC).", "Together these used 82 vCPU-minutes."]}}